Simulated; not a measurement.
{"formula": "CdIn4As4Se", "space_group": "R3m", "property": "point defect", "of": {"defect": "C on As's site", "site": ["As", "3a", 0, 0, 0.2484]}, "method": {"name": "HSE06 supercell at one k-point, with the atoms held where r²SCAN+rVV10 left them after a search in PBEsol, and corrected for its size", "program": "VASP 6.6.1, with our DFT code for the band gap and the permittivities, and pydefect 0.10.1 for the correction"}, "notes": ["Only the nearest neighbours are listed, so longer bonds may be left out.", "A shallow level's depth isn't the hybrid's own, since the model takes its mass and permittivity from the study in r²SCAN."], "caution": "Some of these results are doubtful; see the notes after them.", "values": {"host_band_gap_eV": 0.43, "stable_charges": [0, -1], "transition_levels": [{"charges": "0/-1", "above_valence_band_eV": 0.04, "below_conduction_band_eV": 0.39, "kind": "shallow acceptor"}]}, "structure": {"cell": {"a": 4.299, "c": 52.852}, "sites": [["Cd", "3a", 0, 0, 0], ["In", "3a", 0, 0, 0.1983], ["In", "3a", 0, 0, 0.3986], ["In", "3a", 0, 0, 0.5978], ["In", "3a", 0, 0, 0.7984], ["As", "3a", 0, 0, 0.049], ["As", "3a", 0, 0, 0.2484], ["As", "3a", 0, 0, 0.4488], ["As", "3a", 0, 0, 0.8486], ["Se", "3a", 0, 0, 0.6474]], "relaxed_in": "r²SCAN+rVV10", "starting_structure": "a calculated one, made by putting other elements into a structure from the Materials Project or the Crystallography Open Database and relaxing it with the learned potential PET-OMat"}, "ground_state": {"method": "r²SCAN+rVV10", "program": "our DFT code", "energy_above_hull_meV_per_atom": 8, "magnetic_order": "none"}, "notes_on_the_results": {"notes": ["Charges from +1 to −1 were calculated, in a supercell of 70 atoms whose images lie 11.4 Å apart. There, at one mean-value k-point, away from Γ, VASP relaxed ten defect structures with PBEsol, and then, with r²SCAN+rVV10, the best at each charge that the defect held. A relaxation stops, often at its first step in the second functional, once it is predicted to gain under 4 meV more in the first or 8 meV in the second, and that gain is counted. One that runs out of steps may have up to 50 meV left. The size correction (after Kumagai and Oba) uses a static permittivity of 12.9 to 13.0 by axis, from our DFT code's perturbation theory with r²SCAN. That functional gives this crystal a direct gap of only 0.16 eV, so the permittivity is a rough one, from a coarse k-mesh that avoids the points of high symmetry. Of three sites it is on the one that is lowest at a charge of −1, by 0.34 and 0.58 eV in PBEsol. Its other charges were started only there, and on another site its levels may differ. Of the four sites that As has, only three were calculated.", "VASP then ran HSE06 on two of the defect's structures and on the perfect cell, with the atoms held. Those are the states that were stable in r²SCAN or might become so, and the hybrid hasn't tested any other charge. The valence-band top is the perfect cell's highest level, moved by r²SCAN's step from its k-point to the true top, and the gap of 0.4 eV is HSE06's by our DFT code.", "As the Fermi level rises through the gap, the defect's charge goes from 0 to −1. (0/−1) is shallow: no deeper state of its hole was found, and a hydrogen-like model with a calculated band mass of 0.5 free-electron masses binds it by roughly 0.041 eV. No positive state was found to be stable in the gap.", "Counting from the valence-band top, the study from r²SCAN+rVV10's energies, in the same gap, has (0/−1) shallow, about 0.041 eV from the valence-band top by a hydrogen-like model.", "At a charge of −1, it has 4 In at 2.22 to 2.25 Å, where As had 4 In at 2.62 to 2.65 Å.", "In HSE06 some of the charge is in a band at a charge of 0, so that state is left out.", "These further numbers aren't settled. A state at a charge of 0 isn't counted, since some of the charge is in a band. If it is counted, then by HSE06's own states, at 0 and −1, (0/−1) lies 0.03 eV inside the valence band. The energy of so spread a hole depends on the cell. At its one k-point, the perfect crystal's highest filled level lies 0.19 eV below the valence-band top, and the hole gains up to 0.07 eV by exchange with itself.", "The remaining notes are on the crystal's structure and ground state.", "In r²SCAN+rVV10, a gap as narrow as this crystal's is often half the real one, or less."], "on_the_method": {"known_error": "Only two deep acceptors' levels were checked, which were 0.06 and 0.13 eV deeper than measured."}}, "run_times": {"this_property": ["Our DFT code, r²SCAN single point, 2 runs (10 atoms): 9 s (49 k-points) and 22 s (169 k-points) on 4 vCPUs (AMD EPYC).", "Our DFT code, r²SCAN single point with band energies, 3 runs (10 atoms, 100 k-points): from 14 s (bands at 8 k-points) to 24 s (bands at 55 k-points) on 4 vCPUs (AMD EPYC), summing to 55 s.", "Our DFT code, HSE06 single point (10 atoms, 64 k-points): 96 s on 16 vCPUs (Intel Xeon).", "Our DFT code, HSE06 single point with band energies (10 atoms, 64 k-points, bands at 3 k-points): 1.9 min on 16 vCPUs (Intel Xeon 6975P-C).", "Our DFT code, r²SCAN single point with band energies (10 atoms, 100 k-points, bands at 4 k-points): 31 s on 4 vCPUs (Intel Xeon Platinum 8124M).", "Our DFT code, r²SCAN DFPT permittivity and Born charges with their ground state (10 atoms, 25 k-points): 6.9 min on 4 vCPUs (AMD EPYC).", "Our DFT code, r²SCAN DFPT Γ-point phonons with their ground state (10 atoms, 25 k-points): 43 min on 4 vCPUs (Intel Xeon Platinum 8488C).", "pydefect, finite-size charge corrections, 10 runs: 2 to 3 s each on 4 vCPUs (AMD EPYC), summing to 23 s.", "Its runs, timed or not, include those on the perfect crystal, and the semilocal search for the defect's structures."]}}